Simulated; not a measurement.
{"formula": "CaAg2SnSe4", "space_group": "I222", "property": "refractive index and optical absorption", "method": {"name": "r²SCAN+rVV10 by independent particles, moved to HSE06's gap, without excitons, local fields, phonons or spin–orbit coupling", "program": "dft", "known_error": "In our tests on 54 crystals with direct gaps over 1.2 eV, it missed the refractive index measured below the gap by 3% on average, while Abbe numbers were about a quarter too high, and absorption near the edge was often only half the measured."}, "notes": ["The onsets share the error of HSE06's gap. In our tests on 80 compounds of Cu or Ag, HSE06 missed the measured gap by 0.35 eV on average, and was usually too narrow.", "Coordinates of k are in the reciprocal axes of the conventional cell.", "The remaining notes are on the crystal's structure and ground state.", "r²SCAN+rVV10 puts Cu's and Ag's filled d levels too high, so such a compound's gap is typically 0.6 to 1.1 eV too narrow, and can close."], "caution": "Some of these results are doubtful; see the notes after them.", "values": {"refractive_index_at_long_wavelengths": 2.72, "electronic_permittivity": 7.38, "refractive_index_at_589_nm": 3.17, "refractive_index_at_589_nm_by_polarisation": {"along a": 3.21, "along b": 2.8, "along c": 3.46}, "birefringence_at_long_wavelengths": 0.246, "birefringence_at_589_nm": 0.665, "abbe_number": null, "onset_of_direct_absorption_at_1_per_μm_eV": 1.94, "onset_above_band_gap_eV": 1.16, "onset_of_direct_absorption_at_10_per_μm_eV": 2.6, "direct_absorption_at_589_nm_per_μm": 2.1, "efficiency_of_an_ideal_solar_cell_0.5_μm_thick_by_direct_absorption_percent": 8.6}, "structure": {"cell": {"a": 7.154, "b": 7.429, "c": 7.817}, "sites": [["Ag", "4g", 0, 0.3013, 0], ["Ca", "2b", 0.5, 0, 0], ["Sn", "2c", 0, 0, 0.5], ["Se", "8k", 0.2029, 0.2037, 0.683]], "relaxed_in": "r²SCAN+rVV10", "starting_structure": "a calculated one from the Open Quantum Materials Database"}, "ground_state": {"method": "r²SCAN+rVV10", "program": "dft", "energy_above_hull_meV_per_atom": 69, "magnetic_order": "none"}, "notes_on_the_results": {"notes": ["Every transition is moved up by 0.56 eV, which makes the least direct gap 1.24 eV, as in HSE06. The band gap in HSE06 is 0.77 eV, and without phonons nothing is absorbed between the two.", "The transition across r²SCAN+rVV10's least direct gap, at the zone-boundary point k = (0, 0, 1), is weak: its Kane energy 2|p|²/m is 0.03 eV, as a mean over polarisations (0.00 along a, 0.10 along b and 0.00 along c). The first transition at that point whose mean Kane energy is 1 eV or more lies 1.48 eV higher.", "Direct absorption that is under 1 per μm, but can still matter in a thick piece, begins at the least direct gap of 1.24 eV.", "Some polarisation reaches 1 per μm at 1.83 eV, and at 2.13 eV all of them do, a spread of 0.30 eV. By axis, it is first reached at 1.83 eV along a, 2.13 eV along b and 1.94 eV along c.", "Up to 8 eV, the mean ε₂, smoothed by 0.1 eV, has peaks of 9.1 at 3.6 eV, 9.2 at 4.6 eV and 10 at 5.9 eV.", "Light of 589 nm lies above the direct gap, so the index there is the real part of a complex one, which we haven't tested and which can change fast with the wavelength. The mean index rises by 0.1894 from 656 to 486 nm, for an Abbe number of 11.5, which doesn't count, since the crystal absorbs at or near those wavelengths.", "Sunlight (AM1.5G) offers 56.1 mA/cm² above the band gap of 0.77 eV, of which a film 500 nm thick on a mirror, with no reflection at its front, absorbs 20.1 by direct transitions. With only the radiative loss of a perfect absorber with that gap, a film's efficiency would be 8.6%. With so indirect a gap a real film also absorbs with a phonon's help, as silicon does, and could be far more efficient."]}, "run_times": {"this_property": ["HSE06 single point with band energies (8 atoms, 96 k-points, bands at 1 k-point): 34 s on 16 vCPUs (AMD EPYC).", "HSE06 single point (8 atoms, 96 k-points): 22 s on 16 vCPUs (AMD EPYC).", "r²SCAN+rVV10 single point with independent-particle optics (8 atoms, 192 k-points, 48-point k-mesh for the optics, 107 bands, k·p interpolation between the k-points): 53 s on 4 vCPUs (AMD EPYC).", "r²SCAN+rVV10 single point with independent-particle optics (8 atoms, 192 k-points, 1 k-point for the optics, 18 empty bands): 46 s on 4 vCPUs (AMD EPYC).", "Together these used 22 vCPU-minutes."]}}